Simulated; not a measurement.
{"formula": "Ni2InGa", "space_group": "P6_3/mmc", "property": "plasma frequency and Fermi velocity", "method": {"name": "r²SCAN", "program": "The DFT code and BoltzTraP2 26.3.1", "known_error": "In our tests on 28 metals, its plasma frequencies missed the measured ones by 13% in the median and were mostly too high, most of all in the magnets Fe and FeSn, at 1.7 and 2.6 times the measured."}, "notes": ["BoltzTraP2 interpolated the bands from 150 irreducible k-points. The sums over the Fermi surface are at 300 K, without spin–orbit coupling. The plasma frequency is Drude's, unscreened. All electrons are taken to have one mean free path λ, which isn't calculated. Correlations that make electrons heavier are left out."], "structure": {"cell": {"a": 4.041, "c": 8.049}, "sites": [["Ni", "4f", "1/3", "2/3", 0.5813], ["In", "2c", "1/3", "2/3", 0.25], ["Ga", "2a", 0, 0, 0]], "relaxed_in": "r²SCAN", "starting_structure": "a calculated one from the Alexandria database"}, "values": {"plasma_frequency_eV": 5.79, "rms_fermi_velocity_1e5_m_per_s": 6.52, "resistivity_times_mean_free_path_1e-16_ohm_m2": 9.79, "lowest_plasma_frequency_eV": 4.69, "highest_plasma_frequency_eV": 6.27, "resistivity_times_mean_free_path_along_best_axis_1e-16_ohm_m2": 8.55, "resistivity_times_mean_free_path_along_worst_axis_1e-16_ohm_m2": 13.8}, "ground_state": {"method": "r²SCAN", "program": "dft", "energy_above_hull_meV_per_atom": 21, "magnetic_order": "none"}, "notes_on_the_results": {"notes": ["The plasma frequency is 6.27 eV in the ab plane and 4.69 along c, with a root mean square of 5.79. On their own k-mesh, these sums have 0.43 states per eV and atom at the Fermi level.", "The resistivity times λ is 8.55 × 10⁻¹⁶ Ω m² in the ab plane and 13.8 along c, with a harmonic mean of 9.79."]}, "run_times": {"this_property": ["r²SCAN single point with band energies, 2 runs (8 atoms, 500 k-points): 12 s (bands at 76 k-points) and 17 s (bands at 150 k-points) on 4 vCPUs (AMD EPYC).", "r²SCAN single point with band energies (8 atoms, 500 k-points, bands at 320 k-points): 12 s on 16 vCPUs (AMD EPYC).", "BoltzTraP2, band interpolation and Boltzmann transport, 2 runs (8 atoms, 6 bands): 11 s (76 irreducible k-points) and 13 s (150 irreducible k-points) on 4 vCPUs (Intel Xeon).", "Together these used 6.7 vCPU-minutes."]}}